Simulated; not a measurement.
{"formula": "La2MnSi2", "space_group": "C2/m", "property": "relaxed structure and formation energy", "method": {"name": "r²SCAN", "program": "dft", "known_error": "On magnetic metals in our tests, it missed measured formation enthalpies by 0.08 eV per atom and volumes by 2% on average. Its competing phases and elements may have used any of our builds. Put on one zero, their energies agreed within 0.13 meV per atom in nine of ten, but about one magnetic run in fifty ended in another state."}, "notes": ["The hull is built from a list of measured and predicted phases of these elements, in the same method. Most of those were relaxed by a learned potential and then loosely by DFT, which in a few left the potential's cell as it was.", "In our tests the cohesive energies of 22 transition metals missed by 0.4 eV per atom on average, and a compound carries its elements' errors in proportion.", "A label such as La1 counts that element's sites, in the structure's order.", "The formation energy is relative to double hcp La, antiferromagnetic δ-Mn (lower in r²SCAN than its usual form) and diamond Si.", "Our list of phases has no other structure of this formula, so none was compared.", "r²SCAN can give a metal moments that are too large, or that the real one lacks, and can choose the wrong order."], "caution": "Some of these results are doubtful; see the notes after them.", "values": {"formation_energy_eV_per_atom": -0.68, "energy_above_hull_meV_per_atom": 9, "cohesive_energy_eV_per_atom": 4.77, "band_gap_eV": 0.0, "states_at_fermi_level_per_eV_per_atom": 0.1, "unenhanced_sommerfeld_coefficient_mJ_per_K2_per_mol_of_atoms": 0.23, "density_g_per_cm3": 5.41, "volume_Å3_per_atom": 23.88, "magnetic_order": "antiferromagnetic", "kind_of_order_is_decided_in_this_method": true, "net_moment_μB_per_formula_unit": 0.0, "dimensions_of_bonding": 3, "is_polar": false, "nearest_neighbours_Å": {"Si–Si": 2.45, "Mn–Si": 2.54, "La–Si": 3.07}, "neighbours": {"La1": "7 Si at 3.14 to 3.66 Å, 4 Mn (2 at 3.28, 1 at 3.35 and 1 at 3.43 Å) and 5 La at 3.59 to 4.01 Å", "La2": "6 Si at 3.07 to 3.55 Å, 2 Mn at 3.44 Å and 7 La at 3.78 to 4.01 Å", "Mn": "4 Si (2 at 2.54, 1 at 2.58 and 1 at 2.73 Å), 6 La at 3.28 to 3.44 Å and 2 Mn at 3.37 Å", "Si1": "3 Mn (2 at 2.54 and 1 at 2.58 Å), 5 La (1 at 3.07, 2 at 3.22 and 2 at 3.31 Å) and 1 Si at 3.23 Å [1 more La at 3.66 Å]", "Si2": "1 Si at 2.45 Å, 1 Mn at 2.73 Å (Si–Si–Mn 121°) and 7 La at 3.14 to 3.55 Å"}, "lowest_mixture_of_other_formulas": [{"formula": "LaMnSi", "space_group": "P4/nmm", "share_of_atoms": 0.6, "formation_energy_eV_per_atom": -0.609, "structure_is_from": "the Materials Project"}, {"formula": "LaSi", "space_group": "Cmcm", "share_of_atoms": 0.4, "formation_energy_eV_per_atom": -0.809, "structure_is_from": "the Materials Project"}], "energy_above_that_mixture_meV_per_atom": 9}, "structure": {"cell": {"a": 11.655, "b": 4.395, "c": 10.523, "beta": 117.61}, "sites": [["La", "4i", 0.0015, 0, 0.1712], ["La", "4i", 0.1874, 0, 0.6006], ["Mn", "4i", 0.2786, 0, 0.1328], ["Si", "4i", 0.3438, 0, 0.9291], ["Si", "4i", 0.5025, 0, 0.385]], "relaxed_in": "r²SCAN", "before_relaxation": {"source": "a calculated one from the Alexandria database", "space_group": "C2/m", "cell": {"a": 11.403, "b": 4.257, "c": 10.656, "beta": 121.87}, "sites": [["La", "4i", 0.0013, 0, 0.1728], ["La", "4i", 0.1957, 0, 0.6092], ["Mn", "4i", 0.281, 0, 0.1232], ["Si", "4i", 0.3257, 0, 0.9321], ["Si", "4i", 0.4895, 0, 0.3731]]}}, "notes_on_the_results": {"notes": ["DFT reaches this structure both by itself and after a learned potential has taken the relaxation's first steps. No distortion of lower symmetry was looked for, except any that an order of spins or orbitals brings, so the crystal may be unstable against one.", "The states at the Fermi level are averaged over about 0.1 eV. Its bands overlap so little that this average may be what gives it most of them, so they and the Sommerfeld coefficient are only rough.", "Any gap is under 0.05 eV, as the valence and conduction bands touch or nearly do."]}, "run_times": {"relaxation_and_ground_state": ["The learned potential PET-OMat, first guess at the structure, which DFT may not use (10 atoms): 9 s on 4 vCPUs (Intel Xeon).", "r²SCAN single point, 2 runs (10 atoms, 48 k-points, spin-polarised): 16 to 17 s each on 4 vCPUs (Intel Xeon).", "r²SCAN single point, 29 runs (spin-polarised): from 6 s (10 atoms, 160 k-points, light settings) to 32 s (20 atoms, 80 k-points, light settings) on 16 vCPUs, summing to 7.4 min.", "r²SCAN relaxation, 4 runs (spin-polarised, 7 steps): from 11 s (10 atoms, 80 k-points) to 38 s (10 atoms, 160 k-points) on 16 vCPUs, summing to 1.9 min.", "r²SCAN single point with band energies, 3 runs (10 atoms, 432 k-points, spin-polarised): from 62 s (bands at 26 k-points) to 2.2 min (bands at 277 k-points) on 16 vCPUs (Intel Xeon), summing to 4.3 min.", "Together these used 3.7 vCPU-hours."]}}